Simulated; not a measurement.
{"material": "I4/mmm TiAl₃(101) on Fddd TiGe₂(111)", "family": "joints between two conductors", "design": {"substrate": "TiGe2", "film": "TiAl3", "fit": 1}, "method": "One abrupt interface between two stoichiometric slabs in vacuum, at 0 K, with the film strained to the substrate. Indices are on the axes of each space group's standard setting. Each crystal was relaxed beforehand in r²SCAN+rVV10 in VASP. The learned potential PET-MAD ranked its faces and endings, and with D3 chose the arrangement, and but for magnetic metals and some other magnets set the film's thinning and inner displacements and each slab's far face, which DFT holds as they are. r²SCAN+rVV10 in our DFT code (PAW, 480 eV, dipole correction) relaxed up to 6 Å on each side of the interface, and the same atoms of each slab alone, for up to three pairs of endings. The values are those of the pair with the highest work of separation less the cost of its two cuts, which is the potential's less what the bare slabs gain in DFT.", "check_against_measurements": {"summary": "The works were compared with published values for 30 pairs. The 6 pairs of solid elements, whose values rest on estimated surface energies, were 0.27 J/m² off (root mean square), but the 24 of a metal on a carbide, nitride or boride, mostly measured as liquid drops and then raised by 28% (the median by which the solid metals' calculated surface energies exceed their liquids' measured surface tensions), were 1.3 J/m² too high on average, and their differences hardly beat predicting none (1.15 against 1.26 J/m²). The work functions of 41 faces, nearly all of elements, were 0.31 eV off, and 0.11 eV too low on average. Works between other compounds, and the distance, are unchecked. About a fifth of the library was added after this comparison: most of its magnets, ordered alloys and semimetals, every crystal of over 24 atoms, and those with Pr, Nd or a noble gas.", "properties": {"work of separation": {"bar": "missed, with an error in a change of 1.18 J/m², against a bar of 0.45 and 1.44 for predicting no change", "least_change_taken_as_resolved": "1.45 J/m²"}, "contact potential": {"bar": "missed, with an error in a change of 0.41 eV, against a bar of 0.30 and 0.82 for predicting no change", "least_change_taken_as_resolved": "0.45 eV"}}}, "warnings": ["Nothing tests how far the two crystals would react in time, or whether this interface could be grown. Other faces, endings or oxygen contents can give very different values."], "caution": "Some of these results are doubtful; see the notes after them.", "substrate": {"formula": "TiGe2", "space_group": "Fddd", "lattice_lengths_A": [5.016, 8.589, 8.74], "face": "(111)", "cells_in_the_ending": 1, "outer_planes_before_relaxing": "Ge, Ge at 1.0 Å, Ti at 1.3 Å, Ti at 2.3 Å", "on_the_relaxed_bare_face": "each element's outermost atom lies at a depth of 0.0 Å for Ge and 1.1 Å for Ti", "bare_work_function_eV": 4.45}, "film": {"formula": "TiAl3", "space_group": "I4/mmm", "lattice_lengths_A": [3.816, 3.816, 8.548], "face": "(101)", "cells_in_the_ending": 1, "outer_planes_before_relaxing": "Al, Ti at 0.9 Å, Al at 1.7 Å, Al at 2.6 Å", "on_the_relaxed_bare_face": "each element's outermost atom lies at a depth of 0.0 Å for Al and 0.7 Å for Ti", "note": "The lattice lengths are the unstrained crystal's, and the bare levels the strained film's.", "bare_work_function_eV": 4.47}, "fit": "4 cells of TiAl₃(101) on 3 of TiGe₂(111), with [010] along [2-1-1], in 72.8 Å² and 118 atoms; the film is strained by +3.8% and −1.9% in the plane and −0.7% along its normal", "values": {"work_of_separation_J_per_m2": 3.09, "shortest_distance_across_A": 2.47, "contact_potential_eV": 0.01}, "standard_errors": {}, "definitions": {"work_of_separation_J_per_m2": "The energy to part the interface into two relaxed slabs, with the film still strained.", "shortest_distance_across_A": "The shortest distance between an atom of the substrate and one of the film.", "contact_potential_eV": "The film's work function less the substrate's, on the bare faces that join."}, "search": ["the learned potential PET-MAD, with D3's dispersion, relaxed 32 placings of 2 pairs of endings, and has a work of separation of 3.16 J/m² for this one", "TiGe₂ ends, before relaxing and in one cell of its face, in Ge, Ge at 1.0 Å, Ti at 1.3 Å, Ti at 2.3 Å", "TiAl₃ ends, before relaxing and in one cell of its face, in Al, Ti at 0.9 Å, Al at 1.7 Å, Al at 2.6 Å"], "other_endings": ["in the same DFT with TiAl₃ ending in Al, Al at 0.9 Å, Ti at 1.7 Å, Al at 2.6 Å, which ranks 0.78 J/m² behind: contact potential −0.30 eV and work of separation 2.31 J/m², with a bare work function of 4.15 eV for TiAl₃ and Al–Ge nearest across (its joined cell's furthest atom, of Ge, moved 2.55 Å; less sure, for a rearranged joined cell)"], "bonding": "shortest distance across 2.47 Å (Al–Ge, the film's atom first); contacts within 1.17 times their covalent radii and 0.7 Å of both atoms' shortest: Al–Ge 13.7 per nm² at 2.47–2.74 Å, Ti–Ge 15.1 per nm² at 2.53–3.07 Å, Al–Ti 6.9 per nm² at 2.76–3.29 Å, Ti–Ti 1.4 per nm² at 3.36 Å", "structure": {"cell_A": [[6.238, 4.877, 0.0], [-8.681, 4.877, 0.0], [0.0, 0.0, 38.4]], "symbols": "Ge Ge Ti Ti Ge Ge Ge Ge Ti Ti Ge Ge Ge Ge Ti Ti Ge Ge Ge Ge Ti Ti Ge Ge Ge Ge Ti Ti Ge Ge Ge Ge Ti Ti Ge Ge Ge Ge Ti Ti Ge Ge Ge Ge Ti Ti Ge Ge Ge Ge Ti Ti Ge Ge Al Al Ti Al Al Al Ti Al Al Al Ti Al Al Al Ti Al Al Al Ti Al Al Al Ti Al Al Al Ti Al Al Al Ti Al Al Al Ti Al Al Al Ti Al Al Al Ti Al Al Al Ti Al Al Al Ti Al Al Al Ti Al Al Al Ti Al Al Al Ti Al", "substrate_atoms": 54, "positions_from_the_learned_potential_A": [[-2.41, 7.51, 6.88], [-0.98, 5.35, 7.52], [0.14, 7.7, 7.94], [-8.55, 4.83, 8.83], [-2.32, 7.08, 9.33], [-6.1, 4.21, 10.13], [0.16, 6.47, 10.48], [-2.36, 8.44, 11.49], [-2.37, 5.82, 11.78], [0.11, 7.79, 12.71], [0.06, 5.2, 13.06], [-2.52, 7.07, 14.06], [-7.36, 4.35, 14.44], [-0.04, 6.55, 15.27], [-4.89, 3.85, 15.69], [-2.43, 5.81, 16.5], [-1.43, 8.05, 17.46], [0.07, 5.31, 17.46], [1.3, 2.63, 6.88], [-5.95, 5.35, 7.52], [-4.84, 7.7, 7.94], [1.39, 4.83, 8.83], [1.39, 2.21, 9.33], [3.84, 4.21, 10.13], [-4.82, 6.47, 10.48], [1.35, 3.56, 11.49], [-7.34, 5.82, 11.78], [-4.88, 7.77, 12.73], [-4.93, 5.21, 13.18], [1.26, 2.11, 14.07], [2.59, 4.26, 14.6], [-5.01, 6.56, 15.58], [-3.58, 8.74, 15.83], [-7.34, 5.71, 16.54], [0.08, 2.68, 17.94], [-4.59, 5.29, 17.9], [-3.68, 2.63, 6.88], [4.0, 5.35, 7.52], [-1.13, 2.83, 7.94], [-3.58, 4.83, 8.83], [-3.59, 2.21, 9.33], [-1.13, 4.21, 10.13], [-1.11, 1.59, 10.48], [-3.62, 3.56, 11.49], [2.61, 5.82, 11.78], [-1.13, 2.86, 12.77], [4.96, 5.17, 13.13], [-3.72, 2.14, 14.05], [-2.48, 4.43, 14.33], [-1.24, 1.52, 15.49], [-0.06, 3.83, 15.4], [2.44, 5.93, 16.55], [-2.56, 3.22, 17.11], [3.62, 4.38, 18.12], [-2.76, 2.97, 31.52], [-5.3, 3.04, 30.79], [-4.85, 5.73, 29.96], [-3.24, 3.62, 29.02], [-5.96, 3.92, 28.2], [1.92, 6.64, 27.35], [-3.93, 4.52, 26.5], [-2.31, 2.4, 25.63], [1.21, 7.58, 24.77], [-4.62, 5.44, 23.9], [-3.01, 3.32, 23.07], [-5.76, 3.64, 22.2], [2.12, 6.41, 21.34], [-3.78, 4.2, 20.52], [-3.36, 7.09, 19.44], [1.43, 7.36, 18.68], [-7.1, 5.41, 31.52], [-0.96, 0.61, 30.79], [-0.51, 3.29, 29.96], [1.1, 1.18, 29.02], [-1.62, 1.48, 28.2], [-2.43, 9.08, 27.35], [0.41, 2.09, 26.5], [-6.65, 4.84, 25.63], [5.55, 5.14, 24.77], [-0.29, 3.01, 23.94], [-7.35, 5.75, 23.09], [-1.39, 1.22, 22.22], [-2.2, 8.82, 21.3], [0.63, 1.8, 20.59], [1.09, 4.58, 19.65], [-0.29, 0.17, 18.7], [0.36, 5.41, 31.52], [-2.19, 5.48, 30.79], [-1.73, 8.17, 29.96], [-0.12, 6.05, 29.02], [-2.84, 6.36, 28.2], [-1.2, 4.21, 27.35], [-0.81, 6.96, 26.5], [0.81, 4.84, 25.63], [-1.91, 5.14, 24.77], [-1.52, 7.87, 23.91], [0.11, 5.76, 23.06], [-2.61, 6.08, 22.14], [-0.97, 3.91, 21.38], [-0.57, 6.73, 20.44], [-6.44, 4.52, 19.53], [-1.81, 4.86, 19.01], [-3.98, 7.85, 31.52], [2.15, 3.04, 30.79], [2.61, 5.73, 29.96], [4.22, 3.62, 29.02], [1.5, 3.92, 28.2], [-5.54, 6.64, 27.35], [3.53, 4.52, 26.5], [-3.53, 7.28, 25.63], [2.43, 2.7, 24.77], [2.83, 5.44, 23.92], [-4.22, 8.19, 23.04], [1.72, 3.63, 22.22], [-5.35, 6.37, 21.32], [3.75, 4.28, 20.63], [-2.11, 2.12, 19.59], [2.46, 2.25, 18.76]], "relaxed_positions_A": [[-2.41, 7.51, 6.88], [-0.98, 5.35, 7.52], [0.14, 7.7, 7.94], [-8.55, 4.83, 8.83], [-2.32, 7.08, 9.33], [-6.1, 4.21, 10.13], [0.16, 6.47, 10.48], [-2.36, 8.44, 11.49], [-2.37, 5.82, 11.78], [0.1, 7.79, 12.71], [0.08, 5.2, 13.09], [-2.52, 7.09, 14.06], [-7.39, 4.4, 14.44], [-0.05, 6.58, 15.28], [-4.89, 3.85, 15.72], [-2.41, 5.83, 16.5], [-1.45, 8.11, 17.42], [0.09, 5.38, 17.48], [1.3, 2.63, 6.88], [-5.95, 5.35, 7.52], [-4.84, 7.7, 7.94], [1.39, 4.83, 8.83], [1.39, 2.21, 9.33], [3.84, 4.21, 10.13], [-4.82, 6.47, 10.48], [1.35, 3.56, 11.49], [-7.34, 5.82, 11.78], [-4.89, 7.78, 12.74], [-4.94, 5.22, 13.2], [1.28, 2.14, 14.07], [2.56, 4.36, 14.55], [-5.04, 6.58, 15.56], [-3.62, 8.77, 15.8], [-7.37, 5.74, 16.56], [0.08, 2.7, 17.98], [-4.54, 5.35, 17.9], [-3.68, 2.63, 6.88], [4.0, 5.35, 7.52], [-1.13, 2.83, 7.94], [-3.58, 4.83, 8.83], [-3.59, 2.21, 9.33], [-1.13, 4.21, 10.13], [-1.11, 1.59, 10.48], [-3.62, 3.56, 11.49], [2.61, 5.82, 11.78], [-1.14, 2.87, 12.77], [4.99, 5.17, 13.15], [-3.7, 2.18, 14.05], [-2.48, 4.45, 14.35], [-1.23, 1.55, 15.46], [-0.05, 3.86, 15.43], [2.45, 5.96, 16.54], [-2.54, 3.24, 17.15], [3.63, 4.42, 18.15], [-2.73, 3.01, 31.6], [-5.28, 3.08, 30.87], [-4.82, 5.77, 30.04], [-3.22, 3.66, 29.1], [-5.93, 3.96, 28.28], [1.94, 6.68, 27.43], [-3.91, 4.56, 26.58], [-2.29, 2.44, 25.71], [1.23, 7.62, 24.84], [-4.61, 5.48, 23.97], [-2.98, 3.36, 23.13], [-5.73, 3.68, 22.26], [2.15, 6.43, 21.39], [-3.74, 4.23, 20.57], [-3.31, 7.14, 19.46], [1.47, 7.4, 18.72], [-7.07, 5.45, 31.6], [-0.94, 0.65, 30.87], [-0.48, 3.33, 30.04], [1.12, 1.22, 29.1], [-1.59, 1.52, 28.28], [-2.4, 9.12, 27.43], [0.43, 2.12, 26.58], [-6.63, 4.88, 25.71], [5.57, 5.18, 24.84], [-0.27, 3.03, 24.0], [-7.32, 5.79, 23.15], [-1.36, 1.25, 22.28], [-2.17, 8.85, 21.36], [0.66, 1.82, 20.64], [1.13, 4.61, 19.65], [-0.29, 0.18, 18.76], [0.39, 5.45, 31.6], [-2.16, 5.52, 30.87], [-1.71, 8.21, 30.04], [-0.1, 6.09, 29.1], [-2.82, 6.4, 28.28], [-1.18, 4.24, 27.43], [-0.79, 7.0, 26.58], [0.83, 4.88, 25.71], [-1.89, 5.18, 24.84], [-1.5, 7.9, 23.97], [0.13, 5.79, 23.11], [-2.57, 6.11, 22.2], [-0.94, 3.95, 21.42], [-0.53, 6.76, 20.5], [-6.42, 4.55, 19.54], [-1.78, 4.9, 19.03], [-3.95, 7.89, 31.6], [2.18, 3.08, 30.87], [2.64, 5.77, 30.04], [4.24, 3.66, 29.1], [1.53, 3.96, 28.28], [-5.52, 6.68, 27.43], [3.55, 4.56, 26.58], [-3.51, 7.32, 25.71], [2.45, 2.74, 24.84], [2.85, 5.47, 23.98], [-4.19, 8.22, 23.09], [1.76, 3.66, 22.27], [-5.31, 6.4, 21.37], [3.8, 4.3, 20.66], [-2.1, 2.13, 19.61], [2.51, 2.29, 18.81]], "largest_force_eV_per_A": 0.021}, "notes_on_the_results": {"warnings": ["The joined cell has rearranged, moving an atom of Ge in TiGe₂ by 2.7 Å, and another search could end elsewhere.", "The crystals have begun to react or mix, and the values include that. These atoms have lost at least half of their shortest bonds to their own crystal, and are bonded to the other: 1 Ge of TiGe₂ (from Ti to Al)."]}, "run_times": ["structure search with the learned potential PET-MAD and D3 (118 atoms): 224 s on 16 vCPUs (AMD EPYC).", "r²SCAN+rVV10 relaxation of a slab in our DFT code, 5 runs (54 to 118 atoms): 30 to 180 s each on 16 vCPUs (AMD EPYC, Intel Xeon).", "r²SCAN+rVV10 single point of a slab in our DFT code, 5 runs (54 to 118 atoms): 35 to 232 s each on 16 vCPUs (AMD EPYC)."]}